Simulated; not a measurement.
{"formula": "CaYGa", "space_group": "P6_3/mmc", "property": "plasma frequency and Fermi velocity", "method": {"name": "r²SCAN", "program": "The DFT code and BoltzTraP2 26.3.1", "known_error": "In our tests on 28 metals, its plasma frequencies missed the measured ones by 13% in the median and were mostly too high, most of all in the magnets Fe and FeSn, at 1.7 and 2.6 times the measured."}, "notes": ["BoltzTraP2 interpolated the bands from 296 irreducible k-points. The sums over the Fermi surface are at 300 K, without spin–orbit coupling. The plasma frequency is Drude's, unscreened. All electrons are taken to have one mean free path λ, which isn't calculated. Correlations that make electrons heavier are left out."], "caution": "Some of these results are doubtful; see the notes after them.", "values": {"plasma_frequency_eV": 1.45, "rms_fermi_velocity_1e5_m_per_s": 4.21, "resistivity_times_mean_free_path_1e-16_ohm_m2": 103, "lowest_plasma_frequency_eV": 1.28, "highest_plasma_frequency_eV": 1.74, "resistivity_times_mean_free_path_along_best_axis_1e-16_ohm_m2": 72.8, "resistivity_times_mean_free_path_along_worst_axis_1e-16_ohm_m2": 129}, "structure": {"cell": {"a": 5.173, "c": 6.741}, "sites": [["Ca", "2a", 0, 0, 0], ["Y", "2c", "1/3", "2/3", 0.25], ["Ga", "2d", "1/3", "2/3", 0.75]], "relaxed_in": "r²SCAN", "starting_structure": "a calculated one from the Alexandria database"}, "ground_state": {"method": "r²SCAN", "program": "dft", "energy_above_hull_meV_per_atom": 34, "magnetic_order": "none"}, "notes_on_the_results": {"notes": ["The plasma frequency is 1.28 eV in the ab plane and 1.74 along c, with a root mean square of 1.45. On their own k-mesh, these sums have 0.12 states per eV and atom at the Fermi level.", "The resistivity times λ is 129 × 10⁻¹⁶ Ω m² in the ab plane and 72.8 along c, with a harmonic mean of 103.", "In this method it has few carriers, whose number rests on a slight overlap of the bands, so these figures are only rough.", "The remaining notes are on the crystal's structure and ground state.", "Another structure of this formula, one from Alexandria in space group Pnma, lies 13 meV per atom below the crystal."]}, "run_times": {"this_property": ["r²SCAN single point with band energies, 2 runs (6 atoms, 384 k-points): 8 s (bands at 48 k-points) and 10 s (bands at 126 k-points) on 4 vCPUs (AMD EPYC).", "r²SCAN single point with band energies, 3 runs (6 atoms, 384 k-points): from 6 s to 13 s (both of those: bands at 320 k-points) on 16 vCPUs (AMD EPYC), summing to 26 s.", "BoltzTraP2, band interpolation and Boltzmann transport, 3 runs (6 atoms, 4 bands): from 3 s (48 irreducible k-points) to 3 s (296 irreducible k-points) on 4 vCPUs (AMD EPYC), summing to 9 s.", "Together these used 8.7 vCPU-minutes."]}}